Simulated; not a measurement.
{"property": "XPS core-level shifts at a defect", "host": "zinc-blende GaP", "formula": "GaP", "space_group": "F-43m", "defect": "Si on a site of Ga next to a vacancy of Ga", "symbol": "Si_Ga–v_Ga(-2)", "charge": -2, "series": ["Core-level shifts of Si in zinc-blende GaP", "Core-level shifts of the host's atoms around a guest on a site of Ga next to a vacancy of Ga in zinc-blende GaP"], "method": "Every value is calculated by DFT, and not measured, in the plane-wave PAW program VASP 6.6.1. The cell has 216 sites, on a lattice from r²SCAN in our DFT code, with one mean-value k-point, a cutoff of 410 eV, a finer grid for the density than usual and the PAW files Ga_GW, P_GW and Si_GW. The start is the lowest state of this charge in an earlier search of many sites, shapes and spins, in r²SCAN and HSE06. Its relaxation is in the meta-GGA r²SCAN, as a closed shell. That state's bonds, charges and core levels are used to choose at most three atoms, within 5.5 Å of the defect. On that structure, r²SCAN, the screened hybrid HSE06 and the GGA PBEsol give each one's binding energy as the difference of two total energies (ΔSCF), without and with a whole core hole. Its electron leaves the cell, the valence electrons relax, and the atoms and the other core electrons are held. The hole has no spin, and there is no spin–orbit coupling. Such an energy holds a constant of the PAW file, so only its shift is given, from a reference in the same supercell. Our own code aligns each cell with the perfect one by its far atoms' core levels, and takes out the potential of a charged defect's images, as Kumagai and Oba's point charges (Phys. Rev. B 89, 195205) in the crystal's calculated static permittivity. Bader charges are from critic2, with the smooth valence density summed in the whole density's basins, so they can differ from all-electron ones. The warm-ups start from neutral atoms' density, which in a charged cell draws a harmless warning from VASP's mixer (BRMIX).", "definitions": "A positive shift is to a higher binding energy. It's that between two peaks of one sample, with one Fermi level, in the limit of few defects. A defect that moves the Fermi level also moves all the peaks together, which isn't counted. A charged defect's own potential is counted, with no screening by free carriers or by a nearby defect of the other sign. The initial-state part is from the Kohn–Sham core level in the ground state, and the screening part is the rest, which is negative where the electrons screen the hole better than at the reference. The final state is the one that an SCF with a closed shell reached, and there are no satellites, widths or intensities. Few atoms lie beside a dilute defect, so a shift doesn't show that its peak could be seen. A small v is a vacancy.", "lab_check": "This method missed its lab check, whose mark was a mean miss of 25%. On 36 shifts of a host's atom with one or two known bonds changed, r²SCAN's mean miss was 0.63 eV, or 56% of the measured shifts' mean size (59% in HSE06 and 52% in PBEsol). Of the 34 that were measured at 0.3 eV or more, it gave 33 the right sign and 1 almost no shift, but it gave the smaller shift of Si–H in silicon the wrong sign. All are lines of O, C, Si, Ge or As, so no metal's line was checked, and none was measured at a lone defect in a bulk crystal. They are of the same bond at a surface, at an interface or in a film, where its strain, screening and charge differ. Our shift was too large in 13 of the 14 where our defect was charged (mostly O–H), and too small in 15 of the 22 where it was neutral. On 6 shifts between two forms of a guest, mostly in heavily doped or implanted samples, r²SCAN's mean miss was 2.55 eV (89%), with every sign right. Most of that miss is from two shifts in SiO₂ between forms of opposite charge, which it made about 2.5 times too large.", "known_error": "In our tests in r²SCAN, a cell about twice as large moved 35 shifts at 16 charged defects by a mean 0.02 eV (1.5% of their mean size) and at most 0.08, and 12 shifts at 6 neutral ones by a mean 0.04 eV (6%) and at most 0.15, at a deep defect in silicon. A cutoff of 600 eV with harder PAW files for the light elements moved 20 shifts by a mean 0.01 eV (0.7%). Like atoms' core levels in the perfect cells differ by up to 0.04 eV, and mostly by under 0.01, so a shift of under 0.1 eV means little. Searching 61 defects again, with three times the random moves, found a lower state at 7 of their 183 stable charges (4%).", "notes": ["With one k-point, atoms that should be alike beside a deep defect in silicon can differ in their places and shifts, and the most shifted of them is the one given. This host has shown the same error.", "In our tests on a few gas molecules, the frozen core of this PAW file for Si made Si 2p shifts about 10% larger than all-electron ΔSCF's in PySCF with bonds to F or Cl, and about 20% with bonds to O.", "In our tests on a few gas molecules, the frozen core of this PAW file for P made P 2p shifts about 8% larger than all-electron ΔSCF's in PySCF."], "lines": [{"line": "Si 2p", "atom": "Si1", "which": "the defect's own Si", "neighbours_in_r²SCAN": "4 P at 2.22 to 2.30 Å", "Bader_charge_in_r²SCAN_e": 1.9, "against": "the line of Si_Ga(+1) in the same crystal", "shift_eV": {"r²SCAN": -1.06, "HSE06": -1.07, "PBEsol": -1.0}, "agreement_between_methods": "The three methods agree on the sign. They span 0.07 eV, or 7% of their mean size.", "parts_in_r²SCAN_eV": {"initial_state": -1.06, "screening": 0.0}, "alignment_and_images_included_in_r²SCAN_eV": -0.67, "reference_sites_in_r²SCAN": [{"neighbours": "4 P at 2.28 Å", "Bader_charge_e": 1.95}]}, {"line": "P 2p", "atom": "P5", "which": "the P whose bonds the defect changes most, or one of several such, which is on or near a site of its own, 2.2 Å from the nearest part of the defect", "neighbours_in_r²SCAN": "1 Si at 2.22 Å and 2 Ga at 2.36 Å", "Bader_charge_in_r²SCAN_e": -0.96, "against": "the line of P in the perfect crystal", "shift_eV": {"r²SCAN": -0.88, "HSE06": -0.89, "PBEsol": -0.81}, "agreement_between_methods": "The three methods agree on the sign. They span 0.08 eV, or 9% of their mean size.", "parts_in_r²SCAN_eV": {"initial_state": -0.94, "screening": 0.06}, "alignment_and_images_included_in_r²SCAN_eV": -0.46, "reference_sites_in_r²SCAN": [{"neighbours": "4 Ga at 2.36 Å", "Bader_charge_e": -0.8}]}, {"line": "P 2p", "atom": "P4", "which": "of the P at and around the defect, the one with the largest initial-state shift, which is on or near a site of its own, 2.1 Å from the nearest part of the defect", "neighbours_in_r²SCAN": "3 Ga at 2.31 to 2.32 Å", "Bader_charge_in_r²SCAN_e": -0.68, "against": "the line of P in the perfect crystal", "shift_eV": {"r²SCAN": -1.43, "HSE06": -1.44, "PBEsol": -1.3}, "agreement_between_methods": "The three methods agree on the sign. They span 0.14 eV, or 10% of their mean size.", "parts_in_r²SCAN_eV": {"initial_state": -1.42, "screening": -0.01}, "alignment_and_images_included_in_r²SCAN_eV": -0.44, "reference_sites_in_r²SCAN": [{"neighbours": "4 Ga at 2.36 Å", "Bader_charge_e": -0.8}]}], "structure_in_r²SCAN": {"shape": "One Si lies on a 4-fold site of Ga, with 4 P at 2.22 to 2.30 Å. A 4-fold site of Ga is empty, 3.81 Å from the Si.", "largest_force_eV_per_Å": 0.02, "triplet_above_the_closed_shell_at_this_structure_and_k_point_eV": 1.75, "nearest_and_most_shifted_atoms": {"columns": "atom, x, y and z (Å from the defect's middle), Bader charge (e), and initial-state shift (eV; Ga 2p, P 2p and Si 2p) from its own site in the perfect crystal, or for one of the defect's own atoms from its reference. The initial-state shifts of Ga are rough here, with the d shell frozen, which has moved them by up to 0.6 eV, or more than their size", "rows": ["Si1 -1.347 -0.036 1.346 +1.90 -1.06", "P2 0.135 1.249 -2.580 -0.66 -1.36", "P3 2.586 1.261 -0.129 -0.67 -1.39", "P4 2.575 -1.201 -2.583 -0.68 -1.42", "P5 0.011 -1.146 -0.017 -0.96 -0.94", "P6 -2.713 -1.277 2.713 -1.03 -0.04", "P7 -2.668 1.342 0.061 -1.03 -0.15", "P8 -0.060 1.342 2.668 -1.03 -0.14", "Ga9 1.275 -2.603 1.339 +0.78 -0.53", "Ga10 -1.342 -2.606 -1.277 +0.78 -0.53", "Ga11 -1.265 2.674 -1.423 +0.77 -0.61", "Ga12 1.425 2.678 1.270 +0.77 -0.61", "Ga13 3.997 -0.037 -3.997 +0.78 -0.75", "Ga14 1.278 2.686 -4.000 +0.77 -0.77", "Ga15 4.003 -2.612 -1.432 +0.77 -0.78", "Ga16 -1.296 0.118 -4.009 +0.77 -0.75", "Ga17 1.430 -2.617 -4.007 +0.77 -0.78", "Ga18 4.006 2.691 -1.275 +0.77 -0.78"]}, "references": {"Si_Ga(+1)": "One Si lies on a 4-fold site of Ga, with 4 P at 2.28 Å."}, "primitive_cell_Å": ["2.7260 -2.7260 0.0000", "-2.7260 0.0000 -2.7260", "2.7260 2.7260 0.0000"], "supercell_matrix": [[-3, -6, -3], [-3, 0, 3], [-3, 0, -3]], "nearest_image_Å": 16.4}, "run_times": ["r²SCAN relaxation in VASP, with core levels and a triplet's single point, 2 runs (215 to 216 atoms): 640 to 1,331 s each on 16 vCPUs (AMD EPYC).", "r²SCAN relaxation of the perfect cell in VASP, with core levels (216 atoms): 505 s on 16 vCPUs (AMD EPYC).", "r²SCAN single point in VASP, and its Bader charges in critic2, 3 runs (215 to 216 atoms): 823 to 958 s each on 16 vCPUs (AMD EPYC, Intel Xeon).", "r²SCAN single points without a core hole and with each, in VASP, from a semilocal warm-up, 3 runs (215 to 216 atoms): 912 to 2,011 s each on 16 vCPUs (AMD EPYC, Intel Xeon).", "HSE06 single point without a core hole, in VASP, from a semilocal warm-up, 3 runs (215 to 216 atoms): 1,280 to 2,144 s each on 16 vCPUs (AMD EPYC).", "HSE06 single point with a core hole, in VASP, from a semilocal warm-up, 5 runs (215 to 216 atoms): 1,297 to 2,580 s each on 16 vCPUs (AMD EPYC, Intel Xeon).", "PBEsol single points without a core hole and with each, in VASP, from a semilocal warm-up, 3 runs (215 to 216 atoms): 544 to 900 s each on 16 vCPUs (AMD EPYC).", "PBEsol single point without a core hole, in VASP, from a semilocal warm-up (216 atoms): 176 s on 16 vCPUs (Intel Xeon)."]}